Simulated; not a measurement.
{"material": "amorphous SiO₂/largely crystalline HfO₂ with an oxide layer of 75% Be and 25% Ce", "family": "dipole layers between amorphous silica and largely crystalline hafnia", "design": {"dopant": "Be", "codopant": "Ce", "share": 25}, "added_cations_1e14_per_cm2": {"Be": 5.44, "Ce": 1.81}, "method": "Learned potentials made this structure. NEP89 quenched the two films, and PET-MAD relaxed them, and then, with every mass set to 25 u, melted the middle of the stack at 5000 K, held it at 3200 K for 4.5 ps, cooled it to 1400 K in 9 ps and then to 100 K, and relaxed it. r²SCAN at 500 eV (PAW, Γ point, dipole correction) then relaxed it for up to 12 steps, towards 0.12 eV/Å. Atoms tagged 0 stayed where the potentials put them, and those tagged 2 moved as one body. The undoped stacks' and crystalline oxides' values were calculated beforehand in the DFT code, with the same PAW files. A threshold shift is the vacuum step of a blank, which is the same stack with a layer of HfO₂, less this stack's.", "check_against_measurements": "This method missed its check: for six elements, differences between mean shifts were 0.32 V off, where 0.25 was allowed and predicting no change gives 0.44. That supports a large change's direction, and not its size. The other quantities are unchecked. No measured shift was compared for Be. No measured shift was compared for Ce.", "limits": "There is no silicon channel, gate metal or fixed charge, and the layer was put at the interface by hand. The potentials have no explicit long-range electrostatics. PET-MAD's energies favour large dipoles more than r²SCAN's do, so it probably exaggerates differences between layers. The slab's free faces can set its gap. The melt's height is fixed by an assumed volume for each oxide, which the added thickness mostly repeats.", "note": "This is one small glass. Its step scatters from glass to glass by 0.6 to 1.2 V, depending on the layer, so only the mean of many is a prediction. A state's shares are as the DFT code divides it among the atoms, and another division would give other shares.", "zero_of_the_shifts": "The blank only adds HfO₂ to HfO₂, which should shift nothing, yet its vacuum step lies 0.26 ± 0.05 V from that of the stack with no layer, for an unknown cause. So the zero of these shifts is unsure by about that much, and those from the blank were mostly more negative than the measured ones. This layer's mean shift is negative from the blank and positive from the stack with no layer, so the calculation doesn't show which way it moves a threshold.", "threshold_shift_of_all_cells_V": {"mean": -0.1, "standard_error": 0.067, "cells": 124, "mean_from_the_stack_with_no_layer": 0.153}, "r2SCAN": {"vacuum_step_hafnia_less_silica_eV": -1.058, "slab_gap_eV": 1.582, "highest_filled_state_shares": {"O": 0.95, "Si": 0.0, "Hf": 0.05, "Be": 0.0, "Ce": 0.0}, "lowest_empty_state_shares": {"O": 0.04, "Si": 0.0, "Hf": 0.0, "Be": 0.0, "Ce": 0.96}, "threshold_shift_V": -0.359, "largest_force_left_eV_per_angstrom": 0.106, "dopants": {"Be": {"effective_coordination_number": 3.27, "oxygen_bond_angstrom": 1.594, "share_of_its_oxygens_on_Si": 0.37, "share_of_its_oxygens_on_Hf": 0.74}, "Ce": {"effective_coordination_number": 4.58, "oxygen_bond_angstrom": 2.213, "share_of_its_oxygens_on_Si": 0.27, "share_of_its_oxygens_on_Hf": 0.82}}, "Si_O_Si_bridges": 41, "oxygens_on_one_Si": 14, "O_O_bonds": 0}, "structure_from_the_learned_potentials": {"cell_angstrom": [10.5, 10.5, 28.0], "elements": "O O O O O O Si O O O O O Si Si O O Si O O Si O O Si Si O O O Si O Si Si O O O O O Si O O O Si O O Si Si Si O Si Si Si Si Si O O Si Si O O O O O Si O O Si O O O O O O O Hf O Hf Hf O Hf Hf Hf O Hf O O O O O O O Hf Hf O Hf Hf O O O O Hf O O O Hf O O O O Hf O O O O O Hf O O O Hf Hf Hf O Hf O O O Hf Hf O O O O O O O O O O Hf Hf O O O Hf O O O Be O O Be Be Ce O O Ce O O O O Be Be Be", "tags": "110111010000111101000011111101010110011010100010111110011111100110000001211121212222122121212111212211212112111221112111122221221122122221211122111111111111111111", "positions_angstrom": [[9.267, 2.712, 12.315], [3.57, 0.009, 10.588], [5.738, 10.232, 6.201], [3.286, 2.339, 17.111], [2.455, 4.0, 12.039], [4.945, 2.192, 9.746], [6.43, 6.566, 7.429], [10.48, 6.431, 11.831], [1.25, 0.537, 7.314], [0.655, 1.933, 5.194], [3.642, 8.702, 6.639], [6.142, 5.999, 8.951], [7.912, 3.644, 12.48], [5.032, 6.62, 9.912], [10.043, 1.38, 9.017], [4.926, 0.688, 12.689], [0.728, 7.141, 7.83], [2.276, 1.902, 9.327], [9.621, 7.134, 5.283], [8.644, 1.46, 8.168], [10.139, 5.967, 7.588], [3.02, 0.403, 5.521], [4.211, 2.553, 15.757], [6.515, 0.402, 12.398], [3.975, 5.52, 13.392], [6.752, 3.252, 11.402], [0.961, 8.883, 11.53], [9.454, 5.949, 12.972], [0.461, 9.756, 5.088], [5.794, 8.09, 12.37], [0.999, 1.764, 8.351], [5.29, 1.373, 15.662], [2.16, 6.698, 7.178], [0.924, 7.294, 9.444], [4.424, 5.382, 10.759], [4.944, 6.432, 6.715], [1.363, 0.512, 5.698], [7.585, 2.411, 8.997], [6.781, 9.33, 12.673], [7.773, 0.113, 7.942], [3.727, 1.154, 9.443], [8.379, 9.39, 5.772], [7.36, 1.297, 13.372], [7.14, 9.61, 6.829], [4.124, 10.233, 6.578], [3.674, 7.267, 7.35], [1.126, 2.28, 13.562], [10.28, 2.947, 6.178], [1.055, 7.326, 11.055], [0.966, 9.589, 12.996], [3.767, 10.211, 12.157], [6.521, 2.182, 10.194], [8.356, 5.154, 12.075], [0.056, 8.493, 7.235], [9.87, 8.713, 5.782], [3.279, 5.342, 11.908], [8.914, 7.275, 13.745], [2.384, 0.055, 12.982], [3.298, 2.533, 14.387], [9.917, 4.938, 14.193], [6.809, 0.711, 10.837], [9.252, 5.818, 6.231], [8.962, 2.128, 6.716], [5.834, 7.676, 10.821], [10.107, 1.799, 13.36], [9.746, 4.379, 5.587], [3.961, 7.389, 8.945], [6.796, 8.162, 7.492], [7.65, 5.815, 6.637], [4.055, 0.388, 8.072], [0.745, 3.134, 7.494], [2.455, 6.709, 11.597], [5.183, 6.749, 21.382], [8.758, 4.255, 18.978], [5.754, 10.014, 16.112], [9.133, 3.97, 15.78], [5.182, 2.865, 22.855], [6.927, 8.614, 18.9], [3.432, 4.161, 22.485], [2.008, 0.689, 17.405], [1.683, 2.866, 22.857], [6.934, 9.412, 22.482], [10.433, 0.382, 21.096], [6.932, 2.912, 20.9], [10.494, 6.969, 17.16], [5.185, 8.117, 22.853], [5.182, 0.058, 22.907], [5.131, 7.034, 19.102], [3.431, 2.91, 20.9], [10.274, 2.906, 18.778], [3.433, 9.412, 22.482], [8.737, 9.555, 19.062], [6.93, 4.161, 22.485], [8.698, 0.409, 17.449], [3.225, 7.245, 17.279], [0.248, 4.104, 17.127], [3.433, 0.384, 21.093], [5.176, 9.527, 19.54], [8.681, 6.748, 21.383], [10.436, 8.162, 20.896], [4.429, 9.005, 15.087], [8.657, 1.68, 19.277], [10.433, 9.409, 22.484], [6.432, 4.81, 18.305], [3.434, 5.634, 21.096], [6.191, 6.901, 13.344], [4.003, 10.227, 17.591], [1.682, 6.748, 21.38], [3.15, 4.617, 18.244], [0.013, 1.319, 17.511], [7.303, 3.938, 14.018], [8.683, 8.116, 22.854], [8.682, 0.058, 22.912], [4.787, 5.667, 17.577], [5.301, 1.846, 19.206], [1.562, 6.944, 19.244], [10.434, 2.909, 20.903], [7.024, 2.959, 18.755], [10.394, 8.289, 18.704], [1.57, 5.771, 17.408], [7.761, 10.406, 15.59], [5.184, 1.498, 21.382], [3.434, 8.161, 20.898], [1.682, 5.307, 22.908], [5.182, 5.308, 22.909], [5.702, 5.245, 14.346], [1.683, 1.498, 21.384], [8.684, 2.867, 22.857], [4.938, 3.994, 15.921], [1.782, 2.201, 19.093], [8.679, 5.307, 22.911], [6.931, 5.634, 21.095], [9.84, 9.309, 16.879], [6.936, 8.162, 20.897], [1.682, 8.116, 22.852], [6.935, 0.386, 21.094], [1.684, 0.057, 22.91], [3.481, 8.537, 18.846], [10.432, 4.162, 22.486], [6.646, 0.109, 17.928], [8.459, 6.96, 19.074], [1.155, 8.498, 14.149], [8.685, 1.499, 21.386], [10.43, 5.634, 21.097], [10.254, 0.186, 13.07], [1.621, 9.517, 18.603], [8.094, 5.533, 18.283], [4.219, 8.672, 12.486], [6.852, 8.255, 16.895], [3.027, 3.068, 18.557], [5.204, 0.362, 18.664], [3.089, 7.483, 14.847], [8.029, 2.548, 16.97], [5.192, 6.447, 15.787], [8.802, 7.739, 15.766], [2.086, 5.791, 15.513], [9.344, 1.989, 14.805], [8.242, 5.569, 16.56], [1.914, 0.479, 15.536], [2.22, 1.266, 14.288], [8.028, 1.106, 14.683], [2.312, 3.231, 13.308]]}, "structure_after_r2SCAN": {"cell_angstrom": [10.5, 10.5, 28.0], "elements": "O O O O O O Si O O O O O Si Si O O Si O O Si O O Si Si O O O Si O Si Si O O O O O Si O O O Si O O Si Si Si O Si Si Si Si Si O O Si Si O O O O O Si O O Si O O O O O O O Hf O Hf Hf O Hf Hf Hf O Hf O O O O O O O Hf Hf O Hf Hf O O O O Hf O O O Hf O O O O Hf O O O O O Hf O O O Hf Hf Hf O Hf O O O Hf Hf O O O O O O O O O O Hf Hf O O O Hf O O O Be O O Be Be Ce O O Ce O O O O Be Be Be", "tags": "110111010000111101000011111101010110011010100010111110011111100110000001211121212222122121212111212211212112111221112111122221221122122221211122111111111111111111", "positions_angstrom": [[9.097, 2.915, 12.262], [3.541, 0.1, 10.567], [5.738, 10.232, 6.201], [2.968, 2.613, 17.043], [2.345, 4.174, 11.969], [4.915, 2.286, 9.647], [6.43, 6.566, 7.429], [10.349, 6.592, 11.801], [1.25, 0.537, 7.314], [0.655, 1.933, 5.194], [3.642, 8.702, 6.639], [6.142, 5.999, 8.951], [7.746, 3.846, 12.416], [5.055, 6.676, 9.918], [10.043, 1.371, 9.015], [4.796, 0.838, 12.694], [0.728, 7.141, 7.83], [2.274, 1.953, 9.305], [9.621, 7.134, 5.283], [8.644, 1.46, 8.168], [10.139, 5.967, 7.588], [3.02, 0.403, 5.521], [3.933, 2.821, 15.725], [6.382, 0.562, 12.38], [3.844, 5.671, 13.42], [6.648, 3.414, 11.295], [0.831, 9.036, 11.446], [9.297, 6.148, 12.932], [0.461, 9.756, 5.088], [5.695, 8.243, 12.349], [0.999, 1.764, 8.351], [5.04, 1.672, 15.654], [2.16, 6.698, 7.178], [0.906, 7.332, 9.437], [4.38, 5.527, 10.826], [4.944, 6.432, 6.715], [1.363, 0.512, 5.698], [7.592, 2.439, 8.972], [6.662, 9.494, 12.675], [7.773, 0.113, 7.942], [3.723, 1.211, 9.402], [8.379, 9.39, 5.772], [7.201, 1.516, 13.315], [7.14, 9.61, 6.829], [4.124, 10.233, 6.578], [3.674, 7.267, 7.35], [0.945, 2.46, 13.449], [10.28, 2.947, 6.178], [0.96, 7.458, 11.043], [0.811, 9.781, 12.895], [3.655, 10.35, 12.145], [6.477, 2.286, 10.133], [8.178, 5.368, 12.04], [0.056, 8.493, 7.235], [9.87, 8.713, 5.782], [3.187, 5.507, 11.921], [8.764, 7.482, 13.699], [2.246, 0.221, 12.912], [3.074, 2.749, 14.333], [9.732, 5.133, 14.15], [6.705, 0.83, 10.823], [9.252, 5.818, 6.231], [8.962, 2.128, 6.716], [5.821, 7.776, 10.815], [9.923, 1.983, 13.296], [9.746, 4.379, 5.587], [3.961, 7.389, 8.945], [6.796, 8.162, 7.492], [7.65, 5.815, 6.637], [4.055, 0.388, 8.072], [0.745, 3.134, 7.494], [2.35, 6.877, 11.655], [4.862, 7.07, 21.321], [8.457, 4.547, 18.897], [5.453, 10.305, 16.076], [8.881, 4.192, 15.713], [4.861, 3.186, 22.794], [6.62, 8.938, 18.857], [3.111, 4.482, 22.424], [1.685, 0.97, 17.342], [1.362, 3.187, 22.796], [6.613, 9.733, 22.422], [10.112, 0.703, 21.036], [6.611, 3.232, 20.84], [10.176, 7.219, 17.091], [4.864, 8.438, 22.792], [4.861, 0.378, 22.846], [4.82, 7.343, 19.05], [3.11, 3.231, 20.839], [9.966, 3.197, 18.729], [3.112, 9.733, 22.422], [8.449, 9.845, 19.013], [6.609, 4.482, 22.424], [8.404, 0.678, 17.396], [2.935, 7.52, 17.209], [-0.034, 4.381, 17.079], [3.112, 0.704, 21.032], [4.857, 9.839, 19.495], [8.36, 7.068, 21.322], [10.115, 8.483, 20.835], [4.19, 9.284, 15.006], [8.34, 1.982, 19.213], [10.112, 9.73, 22.423], [6.142, 5.109, 18.248], [3.113, 5.955, 21.035], [6.046, 7.086, 13.38], [3.708, 10.507, 17.523], [1.361, 7.068, 21.32], [2.845, 4.899, 18.191], [-0.295, 1.604, 17.459], [7.124, 4.122, 13.962], [8.362, 8.437, 22.793], [8.361, 0.379, 22.851], [4.483, 5.96, 17.55], [4.973, 2.155, 19.126], [1.251, 7.236, 19.172], [10.112, 3.23, 20.842], [6.714, 3.243, 18.687], [10.093, 8.559, 18.641], [1.277, 6.052, 17.332], [7.464, 10.704, 15.556], [4.863, 1.819, 21.321], [3.113, 8.482, 20.837], [1.361, 5.628, 22.847], [4.861, 5.628, 22.848], [5.55, 5.452, 14.405], [1.361, 1.818, 21.323], [8.363, 3.188, 22.796], [4.655, 4.257, 15.915], [1.476, 2.494, 19.035], [8.358, 5.628, 22.85], [6.61, 5.954, 21.034], [9.522, 9.554, 16.823], [6.615, 8.483, 20.836], [1.361, 8.437, 22.791], [6.614, 0.706, 21.034], [1.362, 0.378, 22.849], [3.18, 8.834, 18.783], [10.11, 4.482, 22.426], [6.349, 0.414, 17.903], [8.141, 7.25, 18.981], [0.995, 8.703, 14.056], [8.364, 1.82, 21.325], [10.109, 5.955, 21.036], [10.093, 0.373, 12.971], [1.316, 9.798, 18.529], [7.774, 5.81, 18.224], [4.117, 8.807, 12.44], [6.578, 8.566, 16.851], [2.707, 3.357, 18.479], [4.896, 0.658, 18.606], [2.891, 7.691, 14.756], [7.747, 2.824, 16.889], [4.978, 6.71, 15.784], [8.481, 7.969, 15.718], [1.826, 6.038, 15.453], [9.171, 2.189, 14.751], [7.926, 5.81, 16.417], [1.633, 0.728, 15.476], [2.007, 1.476, 14.226], [7.813, 1.374, 14.652], [2.128, 3.409, 13.221]]}, "run_times": ["melt and quench of 2 cells with the learned potential PET-MAD, 64 runs (162 atoms): 1,854 to 4,591 s each on 4 vCPUs (AMD EPYC, Intel Xeon).", "r²SCAN relaxation, 128 runs (162 atoms): 320 to 6,192 s each on 16 vCPUs (AMD EPYC, Intel Xeon).", "HSE06 single point, 4 runs (162 atoms): 455 to 1,738 s each on 16 vCPUs (AMD EPYC, Intel Xeon)."]}